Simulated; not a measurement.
{"formula": "LiZnN", "space_group": "F-43m", "property": "the band gap in LAK, TASK, mTASK or HLE17, semilocal stand-ins for a hybrid", "method": {"name": "a meta-GGA made for gaps, starting from the crystal as relaxed in r²SCAN", "program": "VASP 6.6.1", "settings": {"functional": "mTASK"}, "run_in": "mTASK", "in_general": "Each meta-GGA is self-consistent on the ground state's structure and magnetic order, without spin–orbit coupling. In our tests against measured gaps, mean errors for s–p semiconductors and wide-gap insulators were: TASK +0.1 and −0.5 eV, mTASK +0.4 and +0.5, LAK −0.2 and −2.4, HLE17 −0.3 and −1.7, and r²SCAN −0.6 and −2.5. All were low for oxides with empty d shells, and TASK averaged −0.7 in oxides and fluorides. VASP gives the levels, and our own scripts find the band edges. Any check in GPAW calls Libxc through a wrapper of our own for LAK and HLE17, and makes some of its PAW files afresh."}, "values": {"band_gap_in_mTASK_in_eV": 1.3, "excess_of_the_least_direct_gap_over_the_band_gap_in_mTASK_in_eV": 0}, "structure": {"cell": {"a": 4.863}, "sites": [["Li", "4a", 0, 0, 0], ["Zn", "4b", 0.5, 0.5, 0.5], ["N", "4c", 0.25, 0.25, 0.25]], "relaxed_in": "r²SCAN", "starting_structure": "a measured one from the Crystallography Open Database"}, "notes_on_the_results": {"notes": ["Band gap in mTASK, by VASP, on the structure that r²SCAN gave: 1.30 eV, direct, at Γ.", "Band gap in r²SCAN itself, by our DFT code in the ground state: 1.05 eV, direct, at Γ."]}, "run_times": {"this_calculation": ["VASP, mTASK ground state and band-edge search (3 atoms, 7×7×7 k-mesh): 13 s on 16 vCPUs (AMD EPYC)."]}}